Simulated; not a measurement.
{"formula": "Sr3ScV2O9", "space_group": "P-3m1", "property": "band gap", "method": {"name": "HSE06, without phonons or spin–orbit coupling", "program": "dft", "known_error": "In our tests on seven magnetic oxides of Ti or V, HSE06's gap was 0.9 to 2.2 eV wider than the measured one."}, "notes": ["The least direct gap is taken within one spin.", "HSE06's band edges were sought on its k-mesh, at points where the ground state's bands lie at or near their edges, and where its own levels pointed to a narrower gap. So a place that symmetry doesn't fix is usually taken from those bands, and is only rough.", "HSE06 can hold up moments and open a false gap in a compound that is really a metal, as many with one d electron or a mixed valence are.", "Coordinates of k are in the reciprocal axes of the conventional cell.", "The remaining notes are on the crystal's structure and ground state.", "r²SCAN+U can choose the wrong magnetic order, or give one to a crystal that really has none.", "A U can give moments to a compound with one d electron that really has none, as it does the metal SrVO₃, and VO₂, whose ions really pair."], "caution": "Some of these results are doubtful; see the notes after them.", "values": {"band_gap_eV": 0.82, "gap_type": "indirect", "valence_top_at": "K", "conduction_bottom_at": "Γ", "least_direct_gap_eV": 1.29, "least_direct_gap_at": "near k = (0, 0.47, 0.11)", "sizes_of_the_largest_moments_within_atomic_spheres_μB": {"V": 0.71}}, "structure": {"cell": {"a": 5.522, "c": 6.773}, "sites": [["Sr", "1a", 0, 0, 0], ["Sr", "2d", "1/3", "2/3", 0.3268], ["Sc", "1b", 0, 0, 0.5], ["V", "2d", "1/3", "2/3", 0.8337], ["O", "3e", 0.5, 0, 0], ["O", "6i", 0.174, 0.826, 0.6788]], "relaxed_in": "r²SCAN+U (U = 1 eV on V)", "starting_structure": "a calculated one from the Alexandria database"}, "ground_state": {"method": "r²SCAN+U", "program": "dft", "energy_above_hull_meV_per_atom": 50, "band_gap_eV": 0.0, "magnetic_order": "ferromagnetic", "kind_of_order_is_decided_in_this_method": false}, "notes_on_the_results": {"notes": ["Those differ slightly, which adds to the error of any difference between the runs, and can by itself fail a check.", "Both edges belong to the majority spin.", "HSE06's state is the lower of two that were found with the d or f orbitals filled differently, by 9 meV per atom.", "The structure was relaxed as a metal's, since r²SCAN+U leaves it no gap.", "The remaining notes are on the crystal's structure and ground state.", "The magnetic order is undecided, since the lowest states are too close to rank with confidence.", "The ground state's Fermi level lies about 0.7 eV above a gap of about 0.9 eV, with 1 electron between them for every 15 atoms.", "The crystal comes out as a metal with its U, which suits insulators: a U favours moments, and an order of charges or orbitals that would open a gap can be missed."]}, "run_times": {"this_property": ["HSE06 single point with band energies, 4 runs (15 atoms, 90 k-points, spin-polarised): from 94 s (bands at 8 k-points) to 2.8 min (bands at 15 k-points) on 16 vCPUs (AMD EPYC), summing to 9.9 min.", "PBEsol+U single point (15 atoms, 18 k-points, spin-polarised): 47 s on 4 vCPUs (AMD EPYC).", "PBEsol+U search for the lowest filling of the orbitals (15 atoms, 18 k-points, spin-polarised, light settings): 4.3 min on 4 vCPUs (AMD EPYC).", "PBEsol+U single point, 5 runs (15 atoms, 18 k-points, spin-polarised): 10 to 26 s each on 4 vCPUs (AMD EPYC), summing to 1.8 min.", "Together these used 3.1 vCPU-hours."]}}